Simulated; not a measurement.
{"defect": "a dangling bond on O, backed by one Si", "passivant": "CH₃", "place": "5.4 Å into the amorphous SiO₂ from interface 1, strained Si₀.₇₅Ge₀.₂₅(001) under SiO₂", "stack": "SiO₂ on strained Si₀.₇₅Ge₀.₂₅(001)", "series": ["one dangling bond's passivants (at H115, a dangling bond on O, backed by one Si) in a stack of SiO₂ on strained Si₀.₇₅Ge₀.₂₅(001), by the passivant", "CH₃ on the dangling bonds in a stack of SiO₂ on strained Si₀.₇₅Ge₀.₂₅(001)"], "model": "The clean cell has 208 atoms and is 10.9 × 10.9 Å in the plane. It repeats 18 Å of Si₀.₇₅Ge₀.₂₅ and 12 Å of amorphous SiO₂, with no vacuum. In the plane the Si₀.₇₅Ge₀.₂₅ has r²SCAN's lattice constant of Si (a = 5.444 Å). The alloy is ordered, but its atoms that bond to the film's anions are all Si, and so are those that bear H. Its band edges are those of a 16-atom cell of another order, which in r²SCAN lay within 0.06 eV (about 10% of the gap) of the mean of six random 64-atom ones. The film is one small, fully bonded network of about 2.2 g/cm³, which stands in for the glass. The channel's atoms with one, two and three bonds to O number 2, 5 and 2 at interface 1, and 2, 5 and 0 at interface 2. The cell has the bonds of a model of SiO₂ on Si(001). That is one of 48 networks that were annealed by switching bonds under a model of springs, with six H atoms on chosen sorts of site. The learned potential PET-MAD relaxed the lowest, and r²SCAN chose among eight for a low energy, a clean gap, a small field in the channel and a usual density. The cell was aged until 47 anneals and pushes with PET-MAD proposed nothing that r²SCAN put 0.01 eV lower. r²SCAN then relaxed its atoms and its period. A real interface has many local structures, and this is only one. The disorder of so small a cell leaves a built-in field of about 0.5 V/nm in the film, in HSE06, which shifts its levels with depth. The alloy's order has two planes of pure Si and two of half Ge in turn, which a trend with depth will follow. The three planes beside interface 2 have no Ge.", "method": "Plane-wave PAW DFT in our DFT code, with waves that fade out about a cutoff of 510 eV and end at 561, the one k-point (¼, ¼, ¼) and 0.01 eV of Gaussian smearing. The meta-GGA r²SCAN and the screened hybrid HSE06 each relaxed all the atoms, at a fixed lattice. The learned potential PET-MAD, which knows no charge, relaxed 11 starts of the bare defect and 70 with the passivant, and proposed their forms. Rough neutral single points, and then the relaxed states' orbitals, suggested which charges could be stable with the Fermi level between about -1.6 and 2.5 eV on HSE06's scale below. No charge past ±4 was tried, nor past ±2 in a cell that differs from the clean one only by an O atom or an added H. r²SCAN relaxed the likeliest forms, and any that were built by rule, with the charge +1, 0 or −1 when bare and 0 with the passivant. In each charge that the passivated one held, it also relaxed any new form among the lowest two that another learned potential found from those forms and 32 or more distortions. For the passivated defect that search had two rounds, whose starts and forms are counted together, repeats included. The second had more and other distortions, and handed up to twice as many forms to r²SCAN. HSE06 relaxed the lowest of them, and further starts. Each charge's lowest state was then solved again with a free spin and a search for lower electronic states. A charge counts only if it stays at the defect, and its periodic images are removed by this study's own solution of Komsa and Pasquarello's model for layered dielectrics. The single points are only of the charges that HSE06 holds. So small a cell can't show a shallow level. A layer's band edges are calculated apart, in the same functional on a k-mesh, and lined up by the potential at its inner atoms. They are the bulk material's, and lack a thin layer's confinement, though a monolayer's are those of the lone sheet. A crystal's have r²SCAN's shift from spin–orbit coupling, which nothing else has, and a glass's lie in the tails of its bands. No energy has vibrations or temperature.", "known_errors": "Against 10 measured activation energies of H₂'s reaction with dangling bonds and of the H's loss, with zero-point terms, HSE06 was 0.35 eV off on average (16% of their size). That missed our marks, but beat predicting no change between like cases. The others' mean misses were: HISS 0.36 eV (17%), r²SCAN 0.39 eV (18%). At the Si and Ge of a channel, its barriers counted from H₂ in the gas were on average 0.33 eV too low (21%), and its energies to free an H atom 0.48 eV too high (18%). Some of the measured barriers count from H₂ dissolved in the oxide, which could move that first error by 0.1 eV (6%) either way. Those are all in Si, SiGe, SiC or SiO₂, and no other material's, passivant's or step's energy was checked. r²SCAN's anharmonic X–H stretches were on average 2.6% from 12 measured ones, some of them on free surfaces. That failed our check, as it did no better between like cases than predicting no change. Against 10 measured levels of dangling bonds at Si and SiC under SiO₂, HSE06 was 0.58 eV off on average (28% of the gap). That failed our check, as it did no better between like cases than predicting no change. On Si its +1/0 levels were on average 0.31 eV too low (28%), and its 0/−1 levels 0.13 eV too high (12%). On SiC those of a C adatom over a second-layer C, which may not be the measured centre, were 2.01 eV too high (62%). Against 46 measured levels of main-group defects in bulk crystals, placed in the middle of such stacks' channels, HSE06 gave a value for 43, and was 0.13 eV off on average (7% of the gap). That missed our marks, but beat predicting no change between like cases. Against 24 measured levels of transition metals placed likewise, HSE06 was 0.18 eV off on average (13% of the gap). That passed our check. Against 9 measured levels in insulators, which are less surely assigned, HSE06 gave a value for 7, and was 0.54 eV off on average (8% of the insulator's calculated gap), mostly too low. That missed our marks, but beat predicting no change between like cases. Against 36 measured valence offsets at insulators, HSE06 was 0.73 eV off on average (36% of their size), mostly too low. That missed our marks, but beat predicting no change between like cases. HSE06's isotropic hyperfine couplings were a median of 22% from 9 measured ones. That missed our marks, but beat predicting no change between like cases. A 4×4 k-mesh moved r²SCAN's formation energies of seven defects by up to 0.03 eV (about 1%) in a stack on Si that is 12 Å wide, and a Si vacancy's by 0.18 eV (about 5%) in one of 11 Å. The search for forms had one round unless the method says two, and it can miss a lower one, above all in a glass. After one round, a harder search put some charge over 0.1 eV lower in r²SCAN in 18 of 70 random defects, by 0.55 eV on average (19% of those formation energies) and up to 1.3. After two, a third round did so in 8 of 50 others, by 0.47 eV on average (23% of those formation energies) and up to 1.0. A state with fewer than two unpaired electrons had our DFT code's light search for lower electronic states, and its standard one lowered none of 180 such states. In 139 defects, VASP's r²SCAN levels on the same structures differed by 0.02 eV on average (0.8% of the first layer's HSE06 gap). In 73 cases drawn at random, a wider search from another seed found a passivated form over 0.1 eV lower in r²SCAN for 21, by up to 3.44 eV (74% of its binding energy). In 69 cases, VASP's r²SCAN binding energy on the same structures differed by 0.03 eV on average (0.5%).", "notes": ["The stack was built round an H atom at this site, so a larger passivant may have less room than one that was there as the insulator grew.", "In each charge the search preferred forms in which the passivant stays as a cap on that atom. One with other bonds can be lower.", "Bare: In HSE06 charge 0 has a partly filled orbital.", "Bare: The defect may have further levels in its own layer's wider gap, since a charge whose orbital lies in the bands of Si₀.₇₅Ge₀.₂₅ can't be kept on it here.", "Bare: At a level outside the gap of Si₀.₇₅Ge₀.₂₅, one of the two charges would in time give its carrier to those bands. It stays at the defect here, since this thin cell's gap is wider or its own atoms hold it.", "With the passivant: No other charge was run, as no form had an orbital at the defect that could take one in that range. This cell can't show a shallow level.", "With the passivant: The defect may have further levels in its own layer's wider gap, since a charge whose orbital lies in the bands of Si₀.₇₅Ge₀.₂₅ can't be kept on it here.", "Bare: In a separate study, in a cell of twice the area, charge 0 didn't stay at the defect or gave no result, so it may be bound only by the small cell."], "conventions": "Edges, levels and orbitals count from each functional's own valence edge of Si₀.₇₅Ge₀.₂₅, where that layer comes nearest to the bare defect. A built-in field makes that edge vary with depth, which moves any energy that changes the charge. A binding energy is what it takes to remove the passivant, and a reaction energy is negative where passivation gives energy off. A solid element has its r²SCAN structure, a dense k-mesh, and no spin unless it's Cr, Mn, Fe, Co or Ni. An energy at an edge or at mid-gap has the Fermi level there in Si₀.₇₅Ge₀.₂₅, and each defect in its lowest held charge. Atoms keep their numbers in the clean stack, added ones follow those, and z runs across the layers. Each near atom is at its periodic image nearest the defect, so a bond may cross the cell's edge. An IAO charge is an atom's charge in our DFT code's intrinsic atomic orbitals.", "band_edges_eV": {"HSE06": {"Si₀.₇₅Ge₀.₂₅": {"valence": 0.0, "conduction": 0.91}, "amorphous SiO₂": {"valence": -4.06, "conduction": 3.41}}, "HISS": {"Si₀.₇₅Ge₀.₂₅": {"valence": 0.0, "conduction": 1.17}, "amorphous SiO₂": {"valence": -4.58, "conduction": 3.96}}, "TASK": {"Si₀.₇₅Ge₀.₂₅": {"valence": 0.0, "conduction": 0.84}, "amorphous SiO₂": {"valence": -3.86, "conduction": 4.63}}, "r²SCAN": {"Si₀.₇₅Ge₀.₂₅": {"valence": 0.0, "conduction": 0.57}, "amorphous SiO₂": {"valence": -3.45, "conduction": 2.91}}, "G₀W₀ from HSE06, in the bulk crystal, on HSE06's scale, with no like correction to the defect's levels": {"known_error": "G₀W₀'s edges aren't shown to be better than the hybrids'. It has no vertex terms or vibrations, its gap of Si is 1.41 eV, or 26% over the 1.12 measured at room temperature, and a start from r²SCAN made seven crystals' gaps 6 to 15% narrower.", "Si₀.₇₅Ge₀.₂₅": {"valence": -0.55, "conduction": 0.63}}}, "binding_energy_eV": {"against a free CH₃ radical": {"with both in charge 0": {"HSE06": 4.13}, "at the valence edge": {"HSE06": 3.72, "HISS": 3.99, "r²SCAN": 3.33}, "at mid-gap": {"HSE06": 3.26, "HISS": 3.41, "r²SCAN": 3.05}, "at the conduction edge": {"HSE06": 2.81, "HISS": 2.82, "r²SCAN": 2.76}}}, "reaction_energy_at_mid-gap_eV": {"exchanging atoms with graphite and H₂ molecules": {"HSE06": -2.15, "HISS": -2.41, "r²SCAN": -1.95}, "from CH₄, giving off 1/2 H₂": {"HSE06": -0.78, "HISS": -0.96, "r²SCAN": -0.71}}, "effect on the gap of Si₀.₇₅Ge₀.₂₅": {"bare, it has the charge −1 across the gap, as a fixed charge or an ionised acceptor; with the passivant, it is neutral across the gap": ["HSE06", "HISS", "r²SCAN"]}, "lowest_held_charges_as_the_Fermi_level_rises_through_that_gap": {"bare": {"HSE06": ["−1"], "HISS": ["−1"], "TASK": ["−1"], "r²SCAN": ["−1"]}, "passivated": {"HSE06": ["0"], "HISS": ["0"], "r²SCAN": ["0"]}}, "charge_transition_levels_eV": {"bare": {"0/−1": {"HSE06": -0.41}}, "passivated": "No deep level was found."}, "agreement_of_the_functionals": {"spread_of_the_binding_energy_at_mid-gap": "0.36 eV, or 11% of HSE06's binding energy", "all_give_the_reaction_with_the_elements_one_sign": true, "all_give_one_effect_on_the_gap": true}, "bare_at_mid-gap_in_HSE06": [{"charge": "−1", "net_spin_moment_mu_B": 0, "atoms": [{"atom": "O114", "bonds_angstrom": {"Si124": 1.532}, "iao_charge": -1.06, "iao_charge_in_the_clean_stack": -0.86}], "largest_move_of_a_host_atom_angstrom": {"within 5 Å": 0.26, "beyond": 0.18}, "localised_orbitals": [{"eV": -1.96, "spin": "both", "filling": 1.0, "share_on_the_near_atoms": 0.74, "largest_shares": {"O114": 0.54}}, {"eV": -0.4, "spin": "both", "filling": 1.0, "share_on_the_near_atoms": 0.99, "largest_shares": {"O114": 0.84}}, {"eV": -0.38, "spin": "both", "filling": 1.0, "share_on_the_near_atoms": 0.99, "largest_shares": {"O114": 0.83}}], "included_correction_for_periodic_images_eV": 0.17}], "passivated_in_HSE06": [{"charge": "0", "net_spin_moment_mu_B": 0, "atoms": [{"atom": "C209", "bonds_angstrom": {"H210": 1.09, "H212": 1.09, "H211": 1.093, "O114": 1.414}, "bond_angles_degrees": [108.2, 108.2, 109.0, 109.2, 109.5, 112.7], "iao_charge": -0.27}, {"atom": "H210", "bonds_angstrom": {"C209": 1.09}, "iao_charge": 0.18}, {"atom": "H211", "bonds_angstrom": {"C209": 1.093}, "iao_charge": 0.16}, {"atom": "H212", "bonds_angstrom": {"C209": 1.09}, "iao_charge": 0.17}, {"atom": "O114", "bonds_angstrom": {"C209": 1.414, "Si124": 1.611}, "bond_angles_degrees": [123.3], "iao_charge": -0.68, "iao_charge_in_the_clean_stack": -0.86}], "new_bonds_angstrom": {"O114–C209": 1.41, "C209–H210": 1.09, "C209–H211": 1.09, "C209–H212": 1.09}, "largest_move_of_a_host_atom_angstrom": {"within 5 Å": 0.17, "beyond": 0.12}, "localised_orbitals": [{"eV": -3.31, "spin": "both", "filling": 1.0, "share_on_the_near_atoms": 0.94, "largest_shares": {"O114": 0.55, "H210": 0.1, "H212": 0.09}}], "included_correction_for_periodic_images_eV": 0.0, "near_atoms_angstrom": {"C209": [0.01, -0.05, 0.01], "H212": [0.76, -0.04, 0.8], "H210": [-0.9, -0.5, 0.4], "H211": [0.38, -0.68, -0.8], "O114": [-0.25, 1.27, -0.41], "Si124": [-0.13, 1.76, -1.94], "O162": [-1.17, 1.17, 2.68], "H113": [0.93, -1.84, 2.42], "O157": [1.32, 1.39, -2.55], "O177": [-1.27, 1.03, -2.81], "O148": [0.83, 2.78, 1.91], "O192": [-1.26, -1.68, -2.79], "O158": [3.27, 0.97, -0.78], "O145": [-1.17, -3.29, -0.76], "Si127": [2.78, 0.79, -2.31], "Si142": [0.11, 2.04, 3.13], "Si138": [-1.92, -0.32, -3.39], "O172": [2.71, -0.77, -2.74], "O166": [-0.37, 3.37, -2.02], "O150": [-3.47, -0.08, 1.98], "O168": [1.57, 3.71, -0.37], "O149": [-4.07, -0.65, -0.46], "O178": [1.2, 1.07, 3.82], "Si136": [-2.66, 0.7, 3.13], "Si126": [0.4, 4.5, -1.15]}}], "hydrogen's_vibrations_in_r²SCAN": {"charge": "0", "stretches_with_only_that_bond's_atoms_moving_per_cm": [{"bond": "C209–H212", "length_angstrom": 1.09, "with_H": {"harmonic": 3076, "anharmonic_fundamental": 2953}, "with_D": {"harmonic": 2258, "anharmonic_fundamental": 2192}}]}, "run_times": ["r²SCAN relaxation in our DFT code, 6 runs (207 to 208 atoms): 37 to 159 s each on 16 vCPUs (AMD EPYC).", "search of the defect's forms with the learned potential PET-MAD, 3 runs (207 to 211 atoms): 107 to 340 s each on 16 vCPUs (AMD EPYC, Intel Xeon).", "r²SCAN single point with a search for lower states in our DFT code, 2 runs (207 to 208 atoms): 97 to 105 s each on 16 vCPUs (AMD EPYC).", "r²SCAN rough single points on the proposed forms in our DFT code, 7 runs (207 to 211 atoms): 52 to 107 s each on 16 vCPUs (AMD EPYC, AMD EPYC 9755).", "HSE06 relaxation in our DFT code, 2 runs (207 to 208 atoms): 203 to 221 s each on 16 vCPUs (AMD EPYC).", "HSE06 single point with a search for lower states in our DFT code, 2 runs (208 to 211 atoms): 30 to 34 s each on one H100.", "HSE06 relaxation in our DFT code, 3 runs (207 atoms): 28 to 96 s each on one H200.", "HSE06 single point with a search for lower states in our DFT code, 2 runs (207 atoms): 35 to 77 s each on one H200.", "HISS single point with a search for lower states in our DFT code, 3 runs (207 to 208 atoms): 58 to 237 s each on one H200.", "TASK single point with a search for lower states in our DFT code, 3 runs (207 to 208 atoms): 85 to 156 s each on 16 vCPUs (AMD EPYC).", "r²SCAN relaxation in our DFT code, 10 runs (211 atoms): 11 to 18 s each on one H100.", "relaxations with a learned potential, and not DFT, 2 runs (211 atoms): 15 to 18 s each on one shared H100.", "r²SCAN single point with a search for lower states in our DFT code (211 atoms): 13 s on one H100.", "HSE06 relaxation in our DFT code (211 atoms): 16 s on one H100.", "HISS single point with a search for lower states in our DFT code (211 atoms): 71 s on one H100.", "r²SCAN displacements of hydrogen in our DFT code (211 atoms): 298 s on 16 vCPUs (Intel Xeon 6975P-C)."]}